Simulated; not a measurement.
{"formula": "Rb3Pa2H2O5", "space_group": "I4/mmm", "property": "orbital make-up of the electronic states", "method": {"name": "r²SCAN, with Löwdin's projections of the states", "program": "our DFT code", "known_error": "In our tests on 61 crystals, our DFT code and VASP agreed within 0.05 eV on a centre and 1 point on a share nine times in ten, but another choice of orbitals often changes a share by 10 to 60% of itself, and typically moves a centre by 0.1 eV, or by 0.3 for an early metal's d and 0.7 for a metal's p."}, "notes": ["Our DFT code projects the states on free atoms' orbitals, made orthogonal by Löwdin's method, and our own script averages over energy, so counts and shares are approximate.", "A shell's centre is the mean energy of the middle 80% of its filled states, over all its element's atoms, and its marks are the means around their 10% and 90% points. Its count includes its share of the bonds, so a formally empty shell has one too.", "What a shell has below the lowest energy that is counted, as in the 2s bands of N, O and F, is left out, so its count can be short.", "Energies are from the Fermi level, and states are counted down to −12 eV, or −17 for Rb 4p. A shell may have gaps between its marks, so its centre is a mean and needn't be a level. Weight in a distant band can pull a mark far out, and the centre too.", "In reality the 5f states of Pa are much changed by spin–orbit coupling and by correlation, which are left out, so their figures are only a rough guide.", "Densities of states are of both spins, and are converged to about 5%, except beside narrow peaks and in dips. Those at the Fermi level are averaged over about 0.1 eV, so beside a steep edge they take in its tail.", "The empty d shell of Rb isn't projected on, though those of Ca, Sr and Ba are. So the other atoms' figures take in part of that weight, and can read up to about a fifth higher than they would beside one of those three.", "The rest of the states lies in shells that aren't named, such as most elements' outer s, or in no orbital, as between the atoms. Most metals' empty p shells aren't projected on, so their neighbours' counts and shares take in part of that weight.", "The d shell of Pa is wide enough to take in part of the neighbours' states, so its weight in the filled states and at the Fermi level can be too high.", "These states are calculated without spin–orbit coupling, which would split Rb 4p.", "The remaining notes are on the crystal's structure and ground state.", "Few compounds of Pa have been made, so a missing competing phase is likelier than usual.", "A partly filled 5f shell has several states in r²SCAN, and a calculation can end in one that is up to 0.1 eV per atom above the lowest, with another gap and another ranking of the magnetic orders.", "r²SCAN can give a metal moments that are too large, or that the real one lacks, and can choose the wrong order."], "caution": "The crystal's structure or ground state is in some doubt; see the notes after the results.", "values": {"filled_shells": {"Rb 4p": {"electrons_per_atom": 5.9, "centre_eV": -13.05, "lower_mark_eV": -13.2, "upper_mark_eV": -12.9}, "Pa 6d": {"electrons_per_atom": 1.6, "centre_eV": -5.83, "lower_mark_eV": -6.7, "upper_mark_eV": -4.5}, "Pa 5f": {"electrons_per_atom": 1.6, "centre_eV": -3.45, "lower_mark_eV": -5.8, "upper_mark_eV": 0.0}, "O 2p": {"electrons_per_atom": 4.7, "centre_eV": -5.2, "lower_mark_eV": -6.4, "upper_mark_eV": -4.0}, "H 1s": {"electrons_per_atom": 1.4, "centre_eV": -3.84, "lower_mark_eV": -4.8, "upper_mark_eV": -3.5}}, "states_at_the_fermi_level_per_eV_per_atom": 0.87, "mean_states_per_eV_per_atom_in_ranges_from_the_fermi_level": {"−1.5 to 0 eV": 0.056, "−0.3 to 0 eV": 0.28, "0 to 0.3 eV": 0.28, "0 to 1.5 eV": 0.99}, "shares_at_the_fermi_level_percent": {"Pa 5f": 99, "the rest": 1}, "states_at_the_fermi_level_per_eV_per_atom_of_its_element": {"Pa 6d": 0.01, "Pa 5f": 5.2, "O 2p": 0.001, "H 1s": 0.0}}, "structure": {"cell": {"a": 4.392, "c": 23.981}, "sites": [["Rb", "2a", 0, 0, 0], ["Rb", "4e", 0, 0, 0.1856], ["Pa", "4e", 0, 0, 0.4084], ["O", "2b", 0, 0, 0.5], ["O", "8g", 0, 0.5, 0.0983], ["H", "4e", 0, 0, 0.31]], "relaxed_in": "r²SCAN", "starting_structure": "a calculated one from the Alexandria database"}, "ground_state": {"method": "r²SCAN", "program": "our DFT code", "energy_above_hull_meV_per_atom": 40, "magnetic_order": "ferromagnetic", "kind_of_order_is_decided_in_this_method": false}, "notes_on_the_results": {"notes": ["Within 1.5 eV of the Fermi level the density of states, per eV and atom and averaged over about 0.1 eV, is highest (2.67) at +1.00 eV. It stays above half of that from +0.88 to +1.48 eV. Unaveraged, it is under 0.002, as in a gap or a very light band, from about −3.28 to −0.13 eV.", "The remaining notes are on the crystal's structure and ground state.", "The ground state's moments on protactinium are the spins alone, without the orbital moments that spin–orbit coupling brings. The real moments on protactinium, and their order, may be quite different, or they may vanish.", "The magnetic order is undecided, since the lowest states are too close to rank with confidence.", "r²SCAN puts the filled 5f levels of protactinium too high and the empty ones too low, which can close a gap, and then makes its magnetic order unreliable. Such salts are usually insulators, so the real crystal may well have a gap."]}, "run_times": {"this_property": ["Our DFT code, r²SCAN single point with density of states (12 atoms, 8×8×8 k-mesh, 15×15×15 k-mesh for the density of states, spin-polarised): 84 s on 16 vCPUs (Intel Xeon)."]}}